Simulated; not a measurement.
{"defect": "one of the stack's own Si–Si bonds", "place": "1.3 Å into the Si₀.₂₅Ge₀.₇₅ from interface 2, relaxed Si₀.₂₅Ge₀.₇₅(001) under SiO₂", "stack": "SiO₂ on relaxed Si₀.₂₅Ge₀.₇₅(001)", "series": ["the bonds between two cations or two anions in one stack, in a stack of SiO₂ on relaxed Si₀.₂₅Ge₀.₇₅(001)"], "model": "The clean cell has 212 atoms and is 11.2 × 11.2 Å in the plane. It repeats 18 Å of Si₀.₂₅Ge₀.₇₅ and 12 Å of amorphous SiO₂, with no vacuum. In the plane the Si₀.₂₅Ge₀.₇₅ has r²SCAN's lattice constant (a = 5.611 Å). The alloy is ordered, but its atoms that bond to the film's anions are all Si, and those that bear H are Ge. Its band edges are those of a 16-atom cell of another order, which in r²SCAN lay within 0.06 eV (about 10% of the gap) of the mean of six random 64-atom ones. The film is one small, fully bonded network of about 2.2 g/cm³, which stands in for the glass. The channel's atoms with one, two and three bonds to O number 5, 2 and 1 at interface 1, and 4, 3 and 2 at interface 2. The cell has the bonds of a model of SiO₂ on relaxed Si₀.₅Ge₀.₅(001). That is one of 48 networks that were annealed by switching bonds under a model of springs, with four H atoms on chosen sorts of site. The learned potential PET-MAD relaxed the lowest, and r²SCAN chose among eight for a low energy, a clean gap, a small field in the channel and a usual density. The cell was aged until 47 anneals and pushes with PET-MAD proposed nothing that r²SCAN put 0.01 eV lower. r²SCAN then relaxed its atoms and its period. A real interface has many local structures, and this is only one. The alloy's order has two planes of pure Ge and two of half Ge in turn, which a trend with depth will follow.", "method": "Plane-wave PAW DFT in our DFT code, with waves that fade out about a cutoff of 510 eV and end at 561, the one k-point (¼, ¼, ¼) and 0.01 eV of Gaussian smearing. The meta-GGA r²SCAN and the screened hybrid HSE06 each relaxed all the atoms, at a fixed lattice. The learned potential PET-MAD, which knows no charge, relaxed 44 starts near this site and proposed 11 forms. Rough neutral single points, and then the relaxed states' orbitals, suggested which charges could be stable with the Fermi level between about -1.6 and 2.5 eV on HSE06's scale below. No charge past ±4 was tried, nor past ±2 in a cell that differs from the clean one only by an O atom or an added H. r²SCAN relaxed the likeliest forms, and some that were built by rule, with the charge +2, +1 or 0. In each charge that it held, it also relaxed any new form among the lowest two that another learned potential found from those forms and 32 or more distortions. That search had two rounds, whose starts and forms are counted together, repeats included. The second had more and other distortions, and handed up to twice as many forms to r²SCAN. HSE06 relaxed the lowest of them and further starts, with the charge 0. Each charge's lowest state was then solved again, in every functional, with a free spin and a search for lower electronic states. A charge counts only if it stays at the defect. Its periodic images are removed by this study's own solution of Komsa and Pasquarello's model, with a Gaussian charge and a fitted dipole between layers of calculated permittivity, lined up at the far atoms. As a check, HSE06 relaxed each state again in a cell of twice the area, without that search. A layer's band edges are calculated apart, in the same functional on a k-mesh, and lined up by the potential at its inner atoms. They are the bulk material's, and lack a thin layer's confinement, though a monolayer's are those of the lone sheet. A crystal's have r²SCAN's shift from spin–orbit coupling, which nothing else has, and a glass's lie in the tails of its bands. No energy has vibrations or temperature.", "known_errors": "Against 10 measured levels of dangling bonds at Si and SiC under SiO₂, HSE06 was 0.58 eV off on average (28% of the gap). That failed our check, as it did no better between like cases than predicting no change. On Si its +1/0 levels were on average 0.31 eV too low (28%), and its 0/−1 levels 0.13 eV too high (12%). On SiC those of a C adatom over a second-layer C, which may not be the measured centre, were 2.01 eV too high (62%). Against 46 measured levels of main-group defects in bulk crystals, placed in the middle of such stacks' channels, HSE06 gave a value for 43, and was 0.13 eV off on average (7% of the gap). That missed our marks, but beat predicting no change between like cases. Against 24 measured levels of transition metals placed likewise, HSE06 was 0.18 eV off on average (13% of the gap). That passed our check. Against 9 measured levels in insulators, which are less surely assigned, HSE06 gave a value for 7, and was 0.54 eV off on average (8% of the insulator's calculated gap), mostly too low. That missed our marks, but beat predicting no change between like cases. Against 36 measured valence offsets at insulators, HSE06 was 0.73 eV off on average (36% of their size), mostly too low. That missed our marks, but beat predicting no change between like cases. HSE06's isotropic hyperfine couplings were a median of 22% from 9 measured ones. That missed our marks, but beat predicting no change between like cases. This stack's HSE06 barrier for electrons from Si₀.₂₅Ge₀.₇₅ into amorphous SiO₂, as a mean over its interfaces, is 0.81 eV (26%) under one laboratory's measurement. A 4×4 k-mesh moved r²SCAN's formation energies of seven defects by up to 0.03 eV (about 1%) in a stack on Si that is 12 Å wide, and a Si vacancy's by 0.18 eV (about 5%) in one of 11 Å. The search for forms had one round unless the method says two, and it can miss a lower one, above all in a glass. After one round, a harder search put some charge over 0.1 eV lower in r²SCAN in 18 of 70 random defects, by 0.55 eV on average (19% of those formation energies) and up to 1.3. After two, a third round did so in 8 of 50 others, by 0.47 eV on average (23% of those formation energies) and up to 1.0. A state with fewer than two unpaired electrons had our DFT code's light search for lower electronic states, and its standard one lowered none of 180 such states. In 139 defects, VASP's r²SCAN levels on the same structures differed by 0.02 eV on average (0.8% of the first layer's HSE06 gap).", "notes": ["The clean stack has this site as it stands, so the formation energies are only those of charging or reshaping it.", "Other charges were tried only in r²SCAN, which gave none that HSE06 took up. This cell can't show a shallow level."], "conventions": "Edges, levels and orbitals count from each functional's own valence edge of Si₀.₂₅Ge₀.₇₅, where that layer comes nearest to the defect. A formation energy has the Fermi level there. Atoms keep their numbers in the clean stack. The near atoms' places count from the defect's centre, with z across the layers. Each is at its periodic image nearest that, so a bond may cross the cell's edge. An IAO charge is an atom's charge in our DFT code's intrinsic atomic orbitals.", "the_site_in_the_clean_stack_in_HSE06": {"atoms": [{"atom": "Si1", "bonds_angstrom": ["O 1.631", "O 1.635", "Ge 2.324", "Si 2.336"], "bond_angles_degrees": [105.8, 108.0, 108.2, 108.3, 109.7, 116.6], "iao_charge": 1.06}, {"atom": "Si10", "bonds_angstrom": ["O 1.664", "Si 2.336", "Ge 2.405", "Ge 2.469"], "bond_angles_degrees": [99.2, 101.4, 102.9, 112.0, 118.8, 123.2], "iao_charge": 0.54}]}, "band_edges_eV": {"HSE06": {"Si₀.₂₅Ge₀.₇₅": {"valence": 0.0, "conduction": 0.83}, "amorphous SiO₂": {"valence": -4.38, "conduction": 3.09}}, "HISS": {"Si₀.₂₅Ge₀.₇₅": {"valence": 0.0, "conduction": 1.11}, "amorphous SiO₂": {"valence": -4.92, "conduction": 3.62}}, "TASK": {"Si₀.₂₅Ge₀.₇₅": {"valence": 0.0, "conduction": 0.82}, "amorphous SiO₂": {"valence": -4.14, "conduction": 4.36}}, "r²SCAN": {"Si₀.₂₅Ge₀.₇₅": {"valence": 0.0, "conduction": 0.48}, "amorphous SiO₂": {"valence": -3.74, "conduction": 2.62}}, "G₀W₀ from HSE06, in the bulk crystal, on HSE06's scale, with no like correction to the defect's levels": {"known_error": "G₀W₀'s edges aren't shown to be better than the hybrids'. It has no vertex terms or vibrations, its gap of Si is 1.41 eV, or 26% over the 1.12 measured at room temperature, and a start from r²SCAN made seven crystals' gaps 6 to 15% narrower.", "Si₀.₂₅Ge₀.₇₅": {"valence": -0.53, "conduction": 0.48}}}, "lowest held charges as the Fermi level rises through the gap of Si₀.₂₅Ge₀.₇₅": {"HSE06": ["0"], "HISS": ["0"], "TASK": ["0"], "r²SCAN": ["0"]}, "charge_states": [{"charge": "0", "formation_energy_eV": {"HSE06": 0.0, "HISS": 0.0, "r²SCAN": 0.0}, "in_HSE06": {"net_spin_moment_mu_B": 0, "atoms": [{"atom": "Si1", "bonds_angstrom": {"O208": 1.63, "O144": 1.635, "Ge9": 2.324, "Si10": 2.336}, "bond_angles_degrees": [105.8, 108.0, 108.2, 108.3, 109.7, 116.6], "iao_charge": 1.06, "iao_charge_in_the_clean_stack": 1.06}, {"atom": "Si10", "bonds_angstrom": {"O110": 1.664, "Si1": 2.336, "Ge18": 2.404, "Ge19": 2.469}, "bond_angles_degrees": [99.2, 101.4, 102.9, 112.0, 118.7, 123.3], "iao_charge": 0.54, "iao_charge_in_the_clean_stack": 0.54}], "distances_across_the_defect_angstrom": {"Si1–Si10": 2.34}, "largest_move_of_a_host_atom_angstrom": {"within 5 Å": 0.0, "beyond": 0.01}, "included_correction_for_periodic_images_eV": 0.0, "near_atoms_angstrom": {"Si1": [-0.9, 0.55, -0.51], "Si10": [0.9, -0.55, 0.51], "O110": [1.72, -1.03, -0.86], "O144": [-1.95, -0.62, -0.94], "O208": [-0.38, 1.31, -1.86], "Ge19": [-0.28, -2.12, 2.0], "Ge9": [-2.03, 2.11, 0.79], "Ge18": [2.31, 0.68, 2.02], "Si8": [-3.0, -1.78, -0.48], "Si121": [-0.76, 1.34, -3.42], "Si4": [3.17, -1.42, -1.51], "H109": [0.81, -3.72, -1.36], "Ge17": [-0.41, 3.48, 2.02], "O145": [-0.61, -0.15, -4.0], "Ge22": [-3.38, 0.67, 2.2], "Si26": [0.96, 2.08, 3.45], "Ge13": [3.81, 2.0, 0.61], "O111": [3.51, -2.86, -0.85], "O175": [-2.22, 2.03, -3.66]}}, "change of HSE06's formation energy in a cell of twice the area, eV": 0.0}], "charges_tried_and_not_held": {"r²SCAN": {"+2": "a hole lay in the stack's own filled states, wholly or in part", "+1": "a hole lay in the stack's own filled states, wholly or in part"}}, "run_times": ["r²SCAN relaxation in our DFT code, 8 runs (212 atoms): 55 to 326 s each on 16 vCPUs (AMD EPYC, Intel Xeon).", "search of the defect's forms with the learned potential PET-MAD, 2 runs (212 atoms): 221 to 289 s each on 16 vCPUs (AMD EPYC).", "r²SCAN single point with a search for lower states in our DFT code, 2 runs (212 atoms): 140 to 150 s each on 16 vCPUs (AMD EPYC, Intel Xeon).", "r²SCAN rough single points on the proposed forms in our DFT code, 3 runs (212 atoms): 45 to 102 s each on 16 vCPUs (AMD EPYC, Intel Xeon).", "relaxations with a learned potential, and not DFT, 2 runs (212 atoms): 7 to 8 s each on one shared H100.", "HSE06 relaxation in our DFT code, 2 runs (212 atoms): 262 to 328 s each on 16 vCPUs (AMD EPYC).", "HSE06 single point with a search for lower states in our DFT code (212 atoms): 38 s on one H200.", "HSE06 single point with a search for lower states in our DFT code (212 atoms): 634 s on 32 vCPUs (AMD EPYC).", "HISS single point with a search for lower states in our DFT code (212 atoms): 1,161 s on 32 vCPUs (AMD EPYC).", "HISS single point with a search for lower states in our DFT code (212 atoms): 64 s on one H100.", "TASK single point with a search for lower states in our DFT code, 2 runs (212 atoms): 139 to 164 s each on 16 vCPUs (AMD EPYC).", "HSE06 relaxation in our DFT code (424 atoms): 44 s on one H200.", "HSE06 relaxation in our DFT code (424 atoms): 30 s on one H100."]}